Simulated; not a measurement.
{"material": "amorphous Si₇₅Ti₁₄Ca₁₁ oxide", "family": "silicate glasses and oxynitrides", "design": {"base": "Si", "second": "Ca", "second_percent": 11, "third": "Ti", "third_percent": 14, "fourth": null, "fourth_percent": 0, "nitrogen": 0}, "nominal_atomic_percent": {"Ca": 3.81, "O": 65.4, "Si": 25.95, "Ti": 4.84}, "method": "The learned potential PET-MAD-S 1.6 cooled 6 melts of about 100 atoms (starting temperature 3800 to 4300 K) at 85 to 94 K/ps, with its pressure corrected to DFT's, to 45% of their starting temperature, and then to 300 K in a few ps. r²SCAN+rVV10 then relaxed each glass's atoms and volume at 0 K. Springs kept the hot anions from pairing. So fast a quench leaves more disorder than a real glass has, and the composition may really crystallise or unmix. VASP then calculated the cells in r²SCAN+rVV10 at one k-point, without spin. A cell counts as relaxed if no force is over 0.15 eV/Å. A learned potential proposes how the ions follow a strain or a field, and directions in which it slides are pinned. That can leave one cell's modulus a fifth too high. The moduli are Voigt's averages, an upper bound. Neighbours are counted within 1.32 times the cation's usual distance to its three nearest anions, and their means are over the cations. The mean bond length averages each kind of bond's median. The formation energy is from the elements' crystals and molecules, whose runs had their own cutoff and k-meshes, with no correction. The electrons' responses are plain r²SCAN's. The spectrum is of independent electrons on a finer mesh, with the empty bands raised by HSE06's shift. Tauc's line is fitted where α is 30,000 to 100,000 per cm, and no gap is given where it ends well below the cells' lowest transitions. The index is at 633 nm, from ε∞ in a finite field, with that spectrum's dispersion.", "check_against_measurements": {"summary": "Against measurements on dense films and bulk glasses of oxides and oxynitrides, this method's mean error, and its root-mean-square error in a change, were: density 1% low and 5% (45 cases); Young's modulus 18% low and 21% (29 cases); index 1% high and 3% (34 cases); dielectric constant κ 3% low and 37% (76 cases); Tauc gap 13% low and 23% (31 cases, and 1 with no value). Over amorphous materials of all sorts, they were 1% high and 2% for 50 bond lengths, and 1% high and 13% for 53 coordination numbers. No formation energy or thermal conductivity was compared.", "properties": {"density": {"bar": "met", "least_change_taken_as_resolved": "12%"}, "Young's modulus": {"bar": "missed, with an error in a change of 21% (23% among films), against a bar of 11% and 64% for predicting no change", "least_change_taken_as_resolved": "26%"}, "refractive index": {"bar": "missed, with an error in a change of 4.1% among films, against a bar of 3.5% and 19% for predicting no change", "least_change_taken_as_resolved": "7%"}, "dielectric constant κ": {"bar": "missed, with an error in a change of 37% (45% among films), against a bar of 15% and 90% for predicting no change", "least_change_taken_as_resolved": "57%"}, "Tauc gap": {"bar": "missed, with an error in a change of 23%, against a bar of 9% and 39% for predicting no change", "least_change_taken_as_resolved": "26%"}, "mean bond length": {"bar": "missed, with an error in a change of 2.7% among films, against a bar of 2% and 22% for predicting no change", "least_change_taken_as_resolved": "4%"}, "mean coordination number": {"bar": "missed, with an error in a change of 13% (15% among films), against a bar of 10% and 69% for predicting no change", "least_change_taken_as_resolved": "17%"}}}, "density_g_per_cm3": {"mean": 2.499, "standard_error": 0.047, "cells": 6}, "youngs_modulus_gpa": {"mean": 62.664, "standard_error": 4.665, "cells": 6}, "refractive_index": {"mean": 1.591, "standard_error": 0.019, "cells": 4}, "static_dielectric_constant": {"mean": 5.871, "standard_error": 0.26, "cells": 4}, "tauc_gap_ev": {"mean": 5.059, "standard_error": 0.186, "cells": 4}, "mean_coordination": {"mean": 4.322, "standard_error": 0.035, "cells": 6}, "mean_bond_length_angstrom": {"mean": 1.78, "standard_error": 0.007, "cells": 6}, "formation_energy_ev_per_atom": {"mean": -3.047, "standard_error": 0.004, "cells": 6}, "reuss_lower_bound_on_youngs_modulus_gpa": 54.597, "neighbours": {"Ca": {"O": {"number": 5.913, "median_distance_angstrom": 2.434}}, "O": {"Ca": {"number": 0.346, "median_distance_angstrom": 2.434}, "Si": {"number": 1.593, "median_distance_angstrom": 1.622}, "Ti": {"number": 0.349, "median_distance_angstrom": 1.849}}, "Si": {"O": {"number": 4.013, "median_distance_angstrom": 1.622}}, "Ti": {"O": {"number": 4.724, "median_distance_angstrom": 1.849}}}, "spectrum": {"note": "Near and below the gap it includes the defect states that so fast a quench leaves.", "photon_energy_ev": [4.1, 4.6, 5.1, 5.6, 6.1, 6.6, 7.1, 7.6, 8.1], "epsilon_2": [0.0, 0.012, 0.103, 0.345, 0.794, 0.894, 0.898, 1.027, 1.087]}, "notes_on_the_results": {"remarks": ["HSE06's highest filled and lowest empty levels at Γ, which may be a defect's, lie 4.55, 4.01, 4.34, 4.52 eV apart in the cells. It puts the six levels on each side of the gap 1.32 eV further apart, on average, than r²SCAN does.", "Tauc's line is fitted to the cells' mean r²SCAN spectrum of independent electrons, raised by that much, where α is 30,000 to 100,000 cm⁻¹. α first reaches 10,000 cm⁻¹ at 5.00 eV and 100,000 cm⁻¹ at 5.85 eV.", "The cells' own indices are 1.583, 1.621, 1.621, 1.539, and those cells' mean density is 2.477 g/cm³."]}, "run_times": ["melt and quench on the learned potential PET-MAD-S 1.6 (with VASP's single points, to correct its pressure), 6 runs (98 to 101 atoms): 9,256 to 19,750 s each on 4 vCPUs (AMD EPYC).", "r²SCAN+rVV10 relaxation in VASP, 6 runs (98 to 101 atoms): 525 to 946 s each on 16 vCPUs (AMD EPYC, Intel Xeon).", "r²SCAN response to a field in VASP, 4 runs (99 to 101 atoms): 1,480 to 2,068 s each on 16 vCPUs (AMD EPYC, Intel Xeon).", "r²SCAN+rVV10 force constants in VASP, 4 runs (99 to 101 atoms): 455 to 1,275 s each on 16 vCPUs (AMD EPYC, Intel Xeon).", "r²SCAN+rVV10 elastic constants in VASP, 6 runs (98 to 101 atoms): 926 to 1,623 s each on 16 vCPUs (AMD EPYC, Intel Xeon).", "HSE06 levels in VASP, 4 runs (99 to 101 atoms): 166 to 237 s each on 16 vCPUs (AMD EPYC).", "r²SCAN optical spectrum in VASP, 4 runs (99 to 101 atoms): 483 to 1,072 s each on 16 vCPUs (AMD EPYC).", "r²SCAN response to a field in VASP (again, by damped steps, as the Born charges had missed their sum rule) (99 atoms): 2,850 s on 16 vCPUs (AMD EPYC)."]}